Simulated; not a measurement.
{"series": "on several surfaces: first SiH₂I₂ binds at X–H and loses I as HI; and in this step an H atom takes the grafted group's I, as HI", "what_changes": "the surface", "about": "These values are gathered from the members' own records, and the series may have further members that aren't given here. A pair of members is compared in the methods that have both. The methods disagree on it if two put it in opposite orders, each by more than any stated margin, and it's otherwise too close to tell if one is within that margin. Signs are counted likewise. A percentage is null where the mean size is within the margin. Agreement between methods doesn't show that they're right.", "quantities": [{"quantity": "the largest rise on the whole way from the reactants to the products, any desorption included, in eV", "methods_and_checks": ["Plane-wave PAW DFT on slabs in VASP 6.6.1, with no zero-point terms. A learned potential proposed the structures, r²SCAN+rVV10 converged them, and any other method is a single point on those. This sort of step hasn't been checked against measurements. Where 17 of our saddles' energies from the gas were set against experiments, mostly for small molecules on silicon and metals, r²SCAN+rVV10 was off by 0.38 eV on average (70% of their mean size), and too low in 16. On the same structures the error was 0.30 eV (55%) in rev-vdW-DF2, 0.28 eV (51%) in RPBE. These checks, and any counts of repeated searches, are from calculations in our DFT code, another code. On our DFT code's structures for 81 cases, VASP's barriers and energies differed from that code's by a mean 0.016 eV in r²SCAN+rVV10 (1.4% of their mean size), by 0.009 eV or less in HSE06-D3(BJ) and RPBE (under 1%), and by 0.031 eV in rev-vdW-DF2 (3%). In the 38 quickest of 64 cases that were repeated whole, r²SCAN+rVV10's values differed by a median 0.013 eV (1%). But three of those searches ended with another path or site, and had values up to fourfold, or 1.5 eV, apart. RPBE has no dispersion term, so can put a state that dispersion binds, as it does a large adsorbed molecule, far too high. The methods' agreement is therefore also counted without it. A value “on a cluster” is a hybrid's on the slab, corrected to the named method on a cluster that is cut from it, and so isn't independent of that hybrid's."], "members": [{"member": "α-cristobalite SiO₂(101) with 4.9 single silanols per nm²", "note": "No saddle was found. Its radical was aimed by rule, with no wider search.", "r²SCAN+rVV10": 0.41, "CCSD(T) on a cluster": 0.41, "HSE06-D3(BJ)": 0.46, "rev-vdW-DF2": 0.27, "RPBE": 0.08, "ωB97M-V on a cluster": 0.48}, {"member": "β-Si₃N₄(0001) with 6.0 NH₂ and 6.0 NH per nm²", "note": "Its own record lists a doubt. Its radical was aimed by rule, with no wider search.", "r²SCAN+rVV10": 0.44, "CCSD(T) on a cluster": 0.4, "HSE06-D3(BJ)": 0.47, "rev-vdW-DF2": 0.29, "RPBE": 0.12, "ωB97M-V on a cluster": 0.45}], "agreement": {"margin": 0.03, "all methods but CCSD(T) on a cluster and RPBE and ωB97M-V on a cluster": {"on_each_member's_sign": {"agree": 2, "disagree": 0}, "on_each_pair's_order": {"agree": 0, "disagree": 0, "too_close_to_tell": 1}}, "all methods": {"on_each_member's_sign": {"agree": 2, "disagree": 0}, "on_each_pair's_order": {"agree": 0, "disagree": 0, "too_close_to_tell": 1}}, "HSE06-D3(BJ) against r²SCAN+rVV10": {"on_each_member's_sign": {"agree": 2, "disagree": 0}, "on_each_pair's_order": {"agree": 0, "disagree": 0, "too_close_to_tell": 1}, "mean_difference": 0.04, "mean_absolute_difference_as_percent_of_the_mean_size": 9.4, "mean_absolute_difference_in_changes_between_members_as_percent_of_their_mean_size": 66.7}, "rev-vdW-DF2 against r²SCAN+rVV10": {"on_each_member's_sign": {"agree": 2, "disagree": 0}, "on_each_pair's_order": {"agree": 0, "disagree": 0, "too_close_to_tell": 1}, "mean_difference": -0.145, "mean_absolute_difference_as_percent_of_the_mean_size": 34.1, "mean_absolute_difference_in_changes_between_members_as_percent_of_their_mean_size": 33.3}, "CCSD(T) on a cluster against r²SCAN+rVV10": {"on_each_member's_sign": {"agree": 2, "disagree": 0}, "on_each_pair's_order": {"agree": 0, "disagree": 0, "too_close_to_tell": 1}, "mean_difference": -0.02, "mean_absolute_difference_as_percent_of_the_mean_size": 4.7, "mean_absolute_difference_in_changes_between_members_as_percent_of_their_mean_size": 133.3}, "RPBE against r²SCAN+rVV10": {"on_each_member's_sign": {"agree": 2, "disagree": 0}, "on_each_pair's_order": {"agree": 0, "disagree": 0, "too_close_to_tell": 1}, "mean_difference": -0.325, "mean_absolute_difference_as_percent_of_the_mean_size": 76.5, "mean_absolute_difference_in_changes_between_members_as_percent_of_their_mean_size": 33.3}, "ωB97M-V on a cluster against r²SCAN+rVV10": {"on_each_member's_sign": {"agree": 2, "disagree": 0}, "on_each_pair's_order": {"agree": 0, "disagree": 0, "too_close_to_tell": 1}, "mean_difference": 0.04, "mean_absolute_difference_as_percent_of_the_mean_size": 9.4, "mean_absolute_difference_in_changes_between_members_as_percent_of_their_mean_size": 200.0}}}, {"quantity": "the adsorption energy, in eV", "methods_and_checks": ["Plane-wave PAW DFT on slabs in VASP 6.6.1, with no zero-point terms. A learned potential proposed the structures, r²SCAN+rVV10 converged them, and any other method is a single point on those. This sort of step hasn't been checked against measurements. Where 17 of our saddles' energies from the gas were set against experiments, mostly for small molecules on silicon and metals, r²SCAN+rVV10 was off by 0.38 eV on average (70% of their mean size), and too low in 16. On the same structures the error was 0.30 eV (55%) in rev-vdW-DF2, 0.28 eV (51%) in RPBE. These checks, and any counts of repeated searches, are from calculations in our DFT code, another code. On our DFT code's structures for 81 cases, VASP's barriers and energies differed from that code's by a mean 0.016 eV in r²SCAN+rVV10 (1.4% of their mean size), by 0.009 eV or less in HSE06-D3(BJ) and RPBE (under 1%), and by 0.031 eV in rev-vdW-DF2 (3%). In the 38 quickest of 64 cases that were repeated whole, r²SCAN+rVV10's values differed by a median 0.013 eV (1%). But three of those searches ended with another path or site, and had values up to fourfold, or 1.5 eV, apart. RPBE has no dispersion term, so can put a state that dispersion binds, as it does a large adsorbed molecule, far too high. The methods' agreement is therefore also counted without it. A value “on a cluster” is a hybrid's on the slab, corrected to the named method on a cluster that is cut from it, and so isn't independent of that hybrid's."], "members": [{"member": "α-cristobalite SiO₂(101) with 4.9 single silanols per nm²", "note": "Its radical was aimed by rule, with no wider search.", "r²SCAN+rVV10": -0.06, "CCSD(T) on a cluster": 0.08, "HSE06-D3(BJ)": 0.03, "rev-vdW-DF2": -0.06, "RPBE": 0.08, "ωB97M-V on a cluster": 0.12}, {"member": "β-Si₃N₄(0001) with 6.0 NH₂ and 6.0 NH per nm²", "note": "Its own record lists a doubt. Its radical was aimed by rule, with no wider search.", "r²SCAN+rVV10": -0.17, "CCSD(T) on a cluster": -0.05, "HSE06-D3(BJ)": -0.06, "rev-vdW-DF2": -0.16, "RPBE": 0.12, "ωB97M-V on a cluster": -0.03}], "agreement": {"margin": 0.03, "all methods but CCSD(T) on a cluster and RPBE and ωB97M-V on a cluster": {"on_each_member's_sign": {"agree": 1, "disagree": 0, "too_close_to_tell": 1}, "on_each_pair's_order": {"agree": 1, "disagree": 0}}, "all methods": {"on_each_member's_sign": {"agree": 0, "disagree": 2}, "on_each_pair's_order": {"agree": 0, "disagree": 1}}, "HSE06-D3(BJ) against r²SCAN+rVV10": {"on_each_member's_sign": {"agree": 1, "disagree": 0, "too_close_to_tell": 1}, "on_each_pair's_order": {"agree": 1, "disagree": 0}, "mean_difference": 0.1, "mean_absolute_difference_as_percent_of_the_mean_size": 87.0, "mean_absolute_difference_in_changes_between_members_as_percent_of_their_mean_size": 18.2}, "rev-vdW-DF2 against r²SCAN+rVV10": {"on_each_member's_sign": {"agree": 2, "disagree": 0}, "on_each_pair's_order": {"agree": 1, "disagree": 0}, "mean_difference": 0.005, "mean_absolute_difference_as_percent_of_the_mean_size": 4.3, "mean_absolute_difference_in_changes_between_members_as_percent_of_their_mean_size": 9.1}, "CCSD(T) on a cluster against r²SCAN+rVV10": {"on_each_member's_sign": {"agree": 1, "disagree": 1}, "on_each_pair's_order": {"agree": 1, "disagree": 0}, "mean_difference": 0.13, "mean_absolute_difference_as_percent_of_the_mean_size": 113.0, "mean_absolute_difference_in_changes_between_members_as_percent_of_their_mean_size": 18.2}, "RPBE against r²SCAN+rVV10": {"on_each_member's_sign": {"agree": 0, "disagree": 2}, "on_each_pair's_order": {"agree": 0, "disagree": 1}, "mean_difference": 0.215, "mean_absolute_difference_as_percent_of_the_mean_size": 187.0, "mean_absolute_difference_in_changes_between_members_as_percent_of_their_mean_size": 136.4}, "ωB97M-V on a cluster against r²SCAN+rVV10": {"on_each_member's_sign": {"agree": 0, "disagree": 1, "too_close_to_tell": 1}, "on_each_pair's_order": {"agree": 1, "disagree": 0}, "mean_difference": 0.16, "mean_absolute_difference_as_percent_of_the_mean_size": 139.1, "mean_absolute_difference_in_changes_between_members_as_percent_of_their_mean_size": 36.4}}}, {"quantity": "the reaction energy, in eV", "methods_and_checks": ["Plane-wave PAW DFT on slabs in VASP 6.6.1, with no zero-point terms. A learned potential proposed the structures, r²SCAN+rVV10 converged them, and any other method is a single point on those. This sort of step hasn't been checked against measurements. Where 17 of our saddles' energies from the gas were set against experiments, mostly for small molecules on silicon and metals, r²SCAN+rVV10 was off by 0.38 eV on average (70% of their mean size), and too low in 16. On the same structures the error was 0.30 eV (55%) in rev-vdW-DF2, 0.28 eV (51%) in RPBE. These checks, and any counts of repeated searches, are from calculations in our DFT code, another code. On our DFT code's structures for 81 cases, VASP's barriers and energies differed from that code's by a mean 0.016 eV in r²SCAN+rVV10 (1.4% of their mean size), by 0.009 eV or less in HSE06-D3(BJ) and RPBE (under 1%), and by 0.031 eV in rev-vdW-DF2 (3%). In the 38 quickest of 64 cases that were repeated whole, r²SCAN+rVV10's values differed by a median 0.013 eV (1%). But three of those searches ended with another path or site, and had values up to fourfold, or 1.5 eV, apart. RPBE has no dispersion term, so can put a state that dispersion binds, as it does a large adsorbed molecule, far too high. The methods' agreement is therefore also counted without it. A value “on a cluster” is a hybrid's on the slab, corrected to the named method on a cluster that is cut from it, and so isn't independent of that hybrid's."], "members": [{"member": "α-cristobalite SiO₂(101) with 4.9 single silanols per nm²", "note": "Its radical was aimed by rule, with no wider search.", "r²SCAN+rVV10": 0.35, "CCSD(T) on a cluster": 0.41, "HSE06-D3(BJ)": 0.46, "rev-vdW-DF2": 0.21, "RPBE": 0.03, "ωB97M-V on a cluster": 0.48}, {"member": "β-Si₃N₄(0001) with 6.0 NH₂ and 6.0 NH per nm²", "note": "Its own record lists a doubt. Its radical was aimed by rule, with no wider search.", "r²SCAN+rVV10": 0.27, "CCSD(T) on a cluster": 0.35, "HSE06-D3(BJ)": 0.41, "rev-vdW-DF2": 0.13, "RPBE": -0.08, "ωB97M-V on a cluster": 0.42}], "agreement": {"margin": 0.03, "all methods but CCSD(T) on a cluster and RPBE and ωB97M-V on a cluster": {"on_each_member's_sign": {"agree": 2, "disagree": 0}, "on_each_pair's_order": {"agree": 1, "disagree": 0}}, "all methods": {"on_each_member's_sign": {"agree": 0, "disagree": 1, "too_close_to_tell": 1}, "on_each_pair's_order": {"agree": 1, "disagree": 0}}, "HSE06-D3(BJ) against r²SCAN+rVV10": {"on_each_member's_sign": {"agree": 2, "disagree": 0}, "on_each_pair's_order": {"agree": 1, "disagree": 0}, "mean_difference": 0.125, "mean_absolute_difference_as_percent_of_the_mean_size": 40.3, "mean_absolute_difference_in_changes_between_members_as_percent_of_their_mean_size": 37.5}, "rev-vdW-DF2 against r²SCAN+rVV10": {"on_each_member's_sign": {"agree": 2, "disagree": 0}, "on_each_pair's_order": {"agree": 1, "disagree": 0}, "mean_difference": -0.14, "mean_absolute_difference_as_percent_of_the_mean_size": 45.2, "mean_absolute_difference_in_changes_between_members_as_percent_of_their_mean_size": 0.0}, "CCSD(T) on a cluster against r²SCAN+rVV10": {"on_each_member's_sign": {"agree": 2, "disagree": 0}, "on_each_pair's_order": {"agree": 1, "disagree": 0}, "mean_difference": 0.07, "mean_absolute_difference_as_percent_of_the_mean_size": 22.6, "mean_absolute_difference_in_changes_between_members_as_percent_of_their_mean_size": 25.0}, "RPBE against r²SCAN+rVV10": {"on_each_member's_sign": {"agree": 0, "disagree": 1, "too_close_to_tell": 1}, "on_each_pair's_order": {"agree": 1, "disagree": 0}, "mean_difference": -0.335, "mean_absolute_difference_as_percent_of_the_mean_size": 108.1, "mean_absolute_difference_in_changes_between_members_as_percent_of_their_mean_size": 37.5}, "ωB97M-V on a cluster against r²SCAN+rVV10": {"on_each_member's_sign": {"agree": 2, "disagree": 0}, "on_each_pair's_order": {"agree": 1, "disagree": 0}, "mean_difference": 0.14, "mean_absolute_difference_as_percent_of_the_mean_size": 45.2, "mean_absolute_difference_in_changes_between_members_as_percent_of_their_mean_size": 25.0}}}]}